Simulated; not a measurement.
{"formula": "CsRbCuF4", "space_group": "Cmcm", "property": "relaxed structure and formation energy", "method": {"name": "r²SCAN", "program": "dft", "known_error": "On oxides and halides in our tests, it missed measured formation enthalpies by 0.07 eV per atom and volumes by 1% on average. Its competing phases and elements may have used any of our builds. Put on one zero, their energies agreed within 0.13 meV per atom in nine of ten, but about one magnetic run in fifty ended in another state."}, "notes": ["A learned potential took the relaxation's first steps, and DFT finished it. No distortion of lower symmetry was looked for, except any that an order of spins or orbitals brings, so the crystal may be unstable against one.", "The hull is built from a list of measured and predicted phases of these elements, in the same method. Most of those were relaxed by a learned potential and then loosely by DFT, which in a few left the potential's cell as it was.", "In our tests the cohesive energies of 22 transition metals missed by 0.4 eV per atom on average, and a compound carries its elements' errors in proportion.", "A label such as F1 counts that element's sites, in the structure's order.", "The formation energy is relative to bcc Cs, bcc Rb, fcc Cu and F₂ molecules.", "Our list of phases has no other structure of this formula, so none was compared.", "Its gap is called direct or indirect in the zone of the magnetic cell, which is twice as large as the crystal's primitive cell and folds its bands.", "r²SCAN can choose the wrong magnetic order, or give one to a crystal that really has none."], "caution": "Some of these results are doubtful; see the notes after them.", "values": {"formation_energy_eV_per_atom": -2.516, "energy_above_hull_meV_per_atom": 31, "cohesive_energy_eV_per_atom": 3.78, "band_gap_eV": 0.66, "gap_is_direct": false, "least_direct_gap_eV": 0.71, "density_g_per_cm3": 4.72, "volume_Å3_per_atom": 17.98, "magnetic_order": "antiferromagnetic", "kind_of_order_is_decided_in_this_method": true, "net_moment_μB_per_formula_unit": 0.0, "dimensions_of_bonding": 3, "is_polar": false, "nearest_neighbours_Å": {"Cu–F": 1.88, "Rb–F": 2.84, "Cs–F": 2.97}, "neighbours": {"Cs": "9 F (5 at 2.97 and 4 at 3.03 Å)", "Rb": "9 F (4 at 2.84, 4 at 3.02 and 1 at 3.08 Å)", "Cu": "6 F (1 at 1.88, 1 at 1.90 and 4 at 2.14 Å, the nearest two 180° apart) [CuF₆ octahedron, uneven bonds]", "F1": "1 Cu at 1.90 Å, 3 Rb (2 at 3.02 and 1 at 3.08 Å) and 2 Cs at 3.03 Å", "F2": "1 Cu at 1.88 Å, 3 Cs (1 at 2.97 and 2 at 3.03 Å) and 2 Rb at 3.02 Å", "F3": "2 Cu at 2.14 Å (180° apart), 2 Rb at 2.84 Å and 2 Cs at 2.97 Å"}, "shortest_distances_of_other_pairs_Å": {"Rb–Cu": 3.54, "Cs–Cu": 3.64, "Cs–Rb": 3.93}, "lowest_mixture_of_other_formulas": [{"formula": "Cs2CuF4", "space_group": "Cmce", "share_of_atoms": 0.5, "formation_energy_eV_per_atom": -2.546, "structure_is_by_analogy": true}, {"formula": "Rb2CuF4", "space_group": "Cmce", "share_of_atoms": 0.5, "formation_energy_eV_per_atom": -2.547, "structure_is_by_analogy": true}], "energy_above_that_mixture_meV_per_atom": 31}, "structure": {"cell": {"a": 6.045, "b": 13.768, "c": 6.048}, "sites": [["Cs", "4c", 0, 0.1003, 0.25], ["Rb", "4c", 0, 0.3856, 0.25], ["Cu", "4c", 0, 0.7475, 0.25], ["F", "4c", 0, 0.6096, 0.25], ["F", "4c", 0, 0.8843, 0.25], ["F", "8d", 0.25, 0.25, 0]], "relaxed_in": "r²SCAN", "before_relaxation": {"source": "a calculated one from the Alexandria database", "space_group": "Cmcm", "cell": {"a": 6.076, "b": 14.09, "c": 6.08}, "sites": [["Cs", "4c", 0, 0.1, 0.25], ["Rb", "4c", 0, 0.3872, 0.25], ["Cu", "4c", 0, 0.748, 0.25], ["F", "4c", 0, 0.6079, 0.25], ["F", "4c", 0, 0.8867, 0.25], ["F", "8d", 0.25, 0.25, 0]]}}, "notes_on_the_results": {"notes": ["Through its 6 F, Cu shares corners with 4 Cu (Cu–F–Cu 180°). That count leaves out Cs and Rb.", "In its magnetic order, a distortion strains the crystal by up to 0.6%, which is averaged out in the structure that is given.", "Without a U, the gap in r²SCAN of a compound with moments on an open d shell can be several times too narrow."]}, "run_times": {"relaxation_and_ground_state": ["The learned potential PET-MAD, first guess at the structure, which DFT may not use (14 atoms): 16 s on 4 vCPUs (Intel Xeon).", "r²SCAN single point, 5 runs (14 atoms): from 10 s (36 k-points, spin-polarised) to 19 s (96 k-points, spin-polarised, light settings) on 4 vCPUs, summing to 63 s.", "r²SCAN single point, 12 runs (spin-polarised): from 7 s (14 atoms, 144 k-points, light settings) to 69 s (28 atoms, 192 k-points) on 16 vCPUs (Intel Xeon), summing to 4.5 min.", "r²SCAN relaxation, 3 runs (spin-polarised): from 13 s (14 atoms, 144 k-points, 2 steps) to 77 s (28 atoms, 192 k-points, 5 steps) on 16 vCPUs, summing to 1.9 min.", "r²SCAN single point with band energies, 3 runs (28 atoms, 192 k-points, spin-polarised): from 64 s (bands at 30 k-points) to 2.6 min (bands at 160 k-points) on 16 vCPUs (Intel Xeon), summing to 5.1 min.", "Together these used 3.2 vCPU-hours."]}}